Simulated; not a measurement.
{"material": "amorphous SiO₂/largely crystalline HfO₂ with an oxide layer of 75% Ba and 25% Nb", "family": "dipole layers between amorphous silica and largely crystalline hafnia", "design": {"dopant": "Nb", "codopant": "Ba", "share": 75}, "added_cations_1e14_per_cm2": {"Ba": 5.44, "Nb": 1.81}, "method": "Learned potentials made this structure. NEP89 quenched the two films, and PET-MAD relaxed them, and then, with every mass set to 25 u, melted the middle of the stack at 5000 K, held it at 3200 K for 4.5 ps, cooled it to 1400 K in 9 ps and then to 100 K, and relaxed it. r²SCAN at 500 eV (PAW, Γ point, dipole correction) then relaxed it for up to 12 steps, towards 0.12 eV/Å. Atoms tagged 0 stayed where the potentials put them, and those tagged 2 moved as one body. The undoped stacks' and crystalline oxides' values were calculated beforehand in the DFT code, with the same PAW files. A threshold shift is the vacuum step of a blank, which is the same stack with a layer of HfO₂, less this stack's.", "check_against_measurements": "This method missed its check: for six elements, differences between mean shifts were 0.32 V off, where 0.25 was allowed and predicting no change gives 0.44. That supports a large change's direction, and not its size. The other quantities are unchecked. No measured shift was compared for Ba. No measured shift was compared for Nb.", "limits": "There is no silicon channel, gate metal or fixed charge, and the layer was put at the interface by hand. The potentials have no explicit long-range electrostatics. PET-MAD's energies favour large dipoles more than r²SCAN's do, so it probably exaggerates differences between layers. The slab's free faces can set its gap. The melt's height is fixed by an assumed volume for each oxide, which the added thickness mostly repeats.", "note": "This is one small glass. Its step scatters from glass to glass by 0.6 to 1.2 V, depending on the layer, so only the mean of many is a prediction. A state's shares are as the DFT code divides it among the atoms, and another division would give other shares.", "zero_of_the_shifts": "The blank only adds HfO₂ to HfO₂, which should shift nothing, yet its vacuum step lies 0.26 ± 0.05 V from that of the stack with no layer, for an unknown cause. So the zero of these shifts is unsure by about that much, and those from the blank were mostly more negative than the measured ones.", "threshold_shift_of_all_cells_V": {"mean": -1.18, "standard_error": 0.075, "cells": 127, "mean_from_the_stack_with_no_layer": -0.92}, "r2SCAN": {"vacuum_step_hafnia_less_silica_eV": -0.853, "slab_gap_eV": 3.827, "highest_filled_state_shares": {"Si": 0.02, "O": 0.94, "Hf": 0.03, "Ba": 0.01, "Nb": 0.0}, "lowest_empty_state_shares": {"Si": 0.0, "O": 0.36, "Hf": 0.18, "Ba": 0.02, "Nb": 0.45}, "threshold_shift_V": -0.539, "largest_force_left_eV_per_angstrom": 0.738, "dopants": {"Ba": {"effective_coordination_number": 6.07, "oxygen_bond_angstrom": 2.725, "share_of_its_oxygens_on_Si": 0.44, "share_of_its_oxygens_on_Hf": 0.52}, "Nb": {"effective_coordination_number": 5.1, "oxygen_bond_angstrom": 1.963, "share_of_its_oxygens_on_Si": 0.0, "share_of_its_oxygens_on_Hf": 0.91}}, "Si_O_Si_bridges": 45, "oxygens_on_one_Si": 6, "O_O_bonds": 0}, "structure_from_the_learned_potentials": {"cell_angstrom": [10.5, 10.5, 30.0], "elements": "Si O O O O O O O O O Si Si O Si O O O O O Si O O Si Si Si O O Si O O O O O Si Si Si Si O O O Si O Si O O Si O Si O O O O O O O Si Si O O Si O Si Si O O Si O O O O O Si Hf Hf O Hf Hf O O O Hf O Hf O O O O O O O O O O O Hf Hf O O O O O O O O O O O Hf O O O Hf O Hf Hf O Hf O O Hf O Hf Hf O O Hf O O Hf O O Hf Hf O Hf O O O Hf O Hf O O Hf Ba O Nb O Ba Ba O O O O O O Ba O O Nb Ba O Ba", "tags": "0100100000001111101000011001101000111101010101101010101100100110000111101112121222122222222111221122211212211212121112121222111221112121111212211111111111111111111", "positions_angstrom": [[1.001, 0.464, 6.473], [0.607, 8.924, 10.068], [0.733, 9.462, 5.846], [10.414, 1.648, 6.131], [2.155, 4.721, 12.575], [9.079, 9.995, 8.81], [3.467, 5.588, 7.685], [7.79, 6.24, 5.485], [2.524, 7.428, 5.86], [0.857, 7.606, 7.798], [3.625, 1.691, 6.936], [9.263, 5.832, 6.068], [10.276, 3.069, 11.746], [3.75, 9.62, 11.753], [0.076, 1.025, 10.296], [8.592, 7.285, 10.648], [8.105, 8.896, 13.028], [1.061, 4.887, 8.034], [0.23, 7.952, 12.617], [0.24, 6.236, 8.428], [2.949, 3.075, 7.423], [9.174, 3.035, 8.164], [0.988, 7.881, 6.195], [9.086, 5.725, 10.868], [5.323, 1.498, 12.29], [4.939, 6.402, 5.537], [7.831, 2.153, 6.107], [2.756, 5.491, 11.334], [4.449, 8.263, 12.223], [4.55, 7.909, 7.617], [5.111, 1.66, 10.624], [6.599, 3.22, 8.164], [0.977, 0.293, 8.079], [2.572, 4.368, 8.297], [9.449, 1.87, 11.184], [0.09, 10.243, 9.316], [5.17, 7.046, 11.447], [7.212, 9.3, 10.708], [10.41, 6.859, 5.475], [4.085, 0.442, 12.634], [3.802, 6.824, 6.652], [8.087, 2.233, 10.332], [9.294, 2.764, 6.541], [8.061, 4.777, 9.951], [5.089, 1.95, 6.269], [7.702, 8.099, 11.683], [2.766, 4.428, 9.949], [7.906, 3.385, 9.142], [2.231, 7.005, 10.98], [3.947, 0.714, 8.17], [5.068, 2.884, 12.98], [9.305, 6.053, 7.692], [8.956, 5.448, 12.429], [6.349, 5.993, 7.647], [10.495, 5.937, 10.016], [8.045, 0.037, 13.292], [7.565, 9.588, 9.141], [6.233, 4.165, 5.71], [4.374, 5.678, 11.659], [6.339, 5.727, 6.04], [6.504, 0.295, 8.915], [4.985, 0.524, 9.433], [1.205, 8.241, 11.434], [2.498, 0.951, 6.025], [7.126, 8.416, 8.122], [6.422, 2.822, 6.578], [9.533, 4.225, 5.815], [6.591, 6.999, 12.229], [5.516, 7.205, 9.894], [1.358, 6.397, 19.824], [4.226, 9.816, 10.217], [5.906, 7.376, 8.352], [5.88, 3.247, 17.261], [5.317, 3.335, 20.358], [10.228, 4.218, 20.824], [8.721, 6.984, 24.096], [5.169, 8.724, 20.114], [1.717, 8.238, 22.512], [3.388, 9.529, 20.928], [1.721, 0.264, 22.707], [3.47, 9.651, 22.996], [5.22, 8.239, 22.514], [10.356, 5.261, 18.999], [10.473, 5.834, 24.52], [3.47, 3.028, 24.467], [8.72, 5.512, 22.71], [10.47, 8.274, 24.469], [5.218, 2.988, 22.51], [6.966, 3.026, 24.466], [6.97, 8.277, 24.471], [3.471, 0.588, 24.52], [1.516, 9.016, 18.569], [3.414, 4.238, 20.873], [8.915, 9.6, 18.736], [3.47, 4.399, 22.996], [10.47, 9.649, 22.998], [1.908, 1.194, 18.795], [3.739, 7.224, 19.954], [10.471, 3.026, 24.465], [6.969, 0.587, 24.525], [1.721, 2.989, 22.511], [6.963, 9.36, 20.871], [5.5, 1.328, 16.844], [3.471, 5.837, 24.523], [5.099, 4.665, 18.802], [8.719, 8.239, 22.514], [5.222, 0.263, 22.706], [1.943, 2.611, 20.279], [3.9, 1.933, 19.904], [5.219, 5.513, 22.707], [7.78, 3.235, 16.157], [6.97, 9.649, 23.0], [9.912, 1.303, 17.371], [1.722, 6.984, 24.094], [5.822, 6.734, 16.968], [4.739, 10.058, 18.68], [0.131, 0.172, 18.901], [8.719, 0.262, 22.711], [1.665, 4.002, 18.912], [5.221, 1.734, 24.094], [7.367, 7.198, 15.988], [8.72, 1.735, 24.096], [5.22, 6.984, 24.096], [6.968, 5.838, 24.52], [6.639, 0.712, 12.832], [1.909, 8.241, 20.405], [7.101, 4.144, 20.967], [10.471, 0.587, 24.521], [1.721, 1.736, 24.094], [4.579, 8.091, 16.302], [0.023, 9.255, 20.781], [3.16, 5.471, 19.118], [6.969, 4.4, 22.995], [10.33, 1.599, 20.3], [10.471, 4.4, 22.995], [1.289, 8.281, 15.593], [6.699, 2.472, 19.117], [10.386, 4.911, 16.905], [8.665, 8.393, 20.262], [1.723, 5.514, 22.704], [8.66, 2.916, 20.366], [3.466, 8.278, 24.466], [8.719, 2.988, 22.512], [2.661, 8.376, 16.89], [7.119, 9.892, 16.869], [6.236, 7.666, 18.764], [3.78, 1.03, 17.866], [9.06, 6.668, 19.479], [0.626, 0.146, 14.718], [9.701, 6.889, 14.591], [2.16, 9.522, 11.948], [8.498, 0.158, 14.808], [3.759, 2.909, 17.291], [0.263, 2.814, 15.255], [9.16, 0.741, 12.348], [9.111, 3.647, 18.609], [2.116, 2.385, 11.574], [5.502, 4.872, 16.092], [2.852, 0.001, 16.609], [9.596, 3.089, 16.646], [6.808, 4.542, 13.659], [2.868, 6.31, 17.347], [2.485, 4.406, 15.491]]}, "structure_after_r2SCAN": {"cell_angstrom": [10.5, 10.5, 30.0], "elements": "Si O O O O O O O O O Si Si O Si O O O O O Si O O Si Si Si O O Si O O O O O Si Si Si Si O O O Si O Si O O Si O Si O O O O O O O Si Si O O Si O Si Si O O Si O O O O O Si Hf Hf O Hf Hf O O O Hf O Hf O O O O O O O O O O O Hf Hf O O O O O O O O O O O Hf O O O Hf O Hf Hf O Hf O O Hf O Hf Hf O O Hf O O Hf O O Hf Hf O Hf O O O Hf O Hf O O Hf Ba O Nb O Ba Ba O O O O O O Ba O O Nb Ba O Ba", "tags": "0100100000001111101000011001101000111101010101101010101100100110000111101112121222122222222111221122211212211212121112121222111221112121111212211111111111111111111", "positions_angstrom": [[1.001, 0.464, 6.473], [0.619, 8.999, 10.078], [0.733, 9.462, 5.846], [10.414, 1.648, 6.131], [2.021, 4.724, 12.486], [9.079, 9.995, 8.81], [3.467, 5.588, 7.685], [7.79, 6.24, 5.485], [2.524, 7.428, 5.86], [0.857, 7.606, 7.798], [3.625, 1.691, 6.936], [9.263, 5.832, 6.068], [9.954, 2.896, 12.063], [3.889, 9.48, 11.699], [0.091, 1.197, 10.166], [8.624, 7.368, 10.654], [7.866, 8.889, 13.092], [1.061, 4.887, 8.034], [0.356, 7.932, 12.596], [0.24, 6.236, 8.428], [2.949, 3.075, 7.423], [9.174, 3.035, 8.164], [0.988, 7.881, 6.195], [9.086, 5.805, 10.765], [5.337, 1.422, 12.304], [4.939, 6.402, 5.537], [7.831, 2.153, 6.107], [2.736, 5.428, 11.258], [4.51, 8.101, 12.184], [4.55, 7.909, 7.617], [5.095, 1.592, 10.649], [6.599, 3.22, 8.164], [0.977, 0.293, 8.079], [2.572, 4.368, 8.297], [9.362, 1.766, 11.131], [0.084, 10.304, 9.317], [5.215, 6.861, 11.429], [7.133, 9.247, 10.693], [10.41, 6.859, 5.475], [4.293, 0.209, 12.665], [3.802, 6.824, 6.652], [8.019, 2.241, 10.31], [9.294, 2.764, 6.541], [8.066, 4.807, 9.909], [5.089, 1.95, 6.269], [7.64, 8.072, 11.711], [2.736, 4.364, 9.936], [7.906, 3.385, 9.142], [2.255, 6.959, 10.861], [3.947, 0.714, 8.17], [4.899, 2.764, 12.984], [9.305, 6.053, 7.692], [9.131, 5.446, 12.284], [6.349, 5.993, 7.647], [10.516, 5.988, 9.998], [8.17, 0.028, 13.188], [7.565, 9.588, 9.141], [6.233, 4.165, 5.71], [4.34, 5.541, 11.623], [6.339, 5.727, 6.04], [6.504, 0.295, 8.915], [4.984, 0.495, 9.426], [1.269, 8.205, 11.35], [2.498, 0.951, 6.025], [7.126, 8.416, 8.122], [6.422, 2.822, 6.578], [9.533, 4.225, 5.815], [6.653, 6.819, 12.158], [5.515, 7.089, 9.874], [2.166, 5.441, 19.033], [4.297, 9.716, 10.159], [5.906, 7.376, 8.352], [6.732, 2.249, 16.617], [6.126, 2.337, 19.685], [11.061, 3.21, 20.106], [9.497, 6.007, 23.384], [5.947, 7.764, 19.484], [2.494, 7.261, 21.799], [4.142, 8.583, 20.22], [2.497, -0.714, 21.994], [4.246, 8.673, 22.283], [5.996, 7.261, 21.801], [11.162, 4.224, 18.285], [11.249, 4.857, 23.807], [4.246, 2.05, 23.754], [9.496, 4.534, 21.998], [11.246, 7.297, 23.756], [5.995, 2.011, 21.798], [7.742, 2.049, 23.753], [7.746, 7.3, 23.759], [4.248, -0.39, 23.808], [2.365, 8.07, 17.879], [4.215, 3.221, 20.19], [9.732, 8.548, 17.928], [4.247, 3.422, 22.283], [11.246, 8.672, 22.286], [2.681, 0.218, 18.136], [4.554, 6.214, 19.485], [11.247, 2.049, 23.752], [7.745, -0.39, 23.812], [2.497, 2.012, 21.798], [7.74, 8.458, 20.17], [6.348, 0.331, 16.264], [4.247, 4.859, 23.81], [5.952, 3.699, 18.17], [9.496, 7.261, 21.801], [5.998, -0.714, 21.994], [2.706, 1.648, 19.573], [4.702, 0.936, 19.197], [5.995, 4.536, 21.994], [8.52, 2.547, 15.55], [7.746, 8.672, 22.288], [10.787, 0.344, 16.7], [2.498, 6.006, 23.381], [6.59, 5.685, 16.49], [5.431, 8.939, 17.923], [0.928, -0.841, 18.266], [9.495, -0.715, 21.998], [2.529, 3.044, 18.198], [5.997, 0.757, 23.381], [8.162, 5.951, 15.465], [9.496, 0.758, 23.383], [5.996, 6.007, 23.384], [7.745, 4.86, 23.808], [6.815, 0.964, 12.882], [2.677, 7.267, 19.709], [7.897, 3.181, 20.261], [11.247, -0.39, 23.808], [2.498, 0.759, 23.381], [5.597, 7.173, 15.652], [0.766, 8.254, 20.036], [3.992, 4.534, 18.552], [7.745, 3.423, 22.283], [11.094, 0.591, 19.631], [11.247, 3.423, 22.282], [2.309, 7.202, 15.014], [7.529, 1.457, 18.485], [11.217, 3.823, 16.214], [9.357, 7.375, 19.456], [2.499, 4.537, 21.991], [9.44, 1.915, 19.66], [4.242, 7.3, 23.753], [9.496, 2.011, 21.799], [3.677, 7.517, 16.257], [7.805, 8.776, 16.103], [7.157, 6.688, 18.253], [4.572, 0.076, 17.217], [9.884, 5.647, 18.743], [1.209, -0.896, 14.426], [10.739, 5.761, 14.242], [2.288, 9.439, 11.872], [8.956, 0.194, 14.56], [4.59, 1.909, 16.65], [1.036, 1.817, 14.497], [9.1, 0.355, 11.903], [9.933, 2.595, 17.899], [1.894, 2.284, 11.867], [6.158, 3.903, 15.555], [3.642, -0.9, 15.906], [10.324, 2.046, 15.893], [7.41, 4.026, 13.332], [4.042, 5.476, 16.81], [3.467, 3.611, 15.042]]}, "run_times": ["melt and quench of 2 cells with the learned potential PET-MAD, 64 runs (163 atoms): 2,901 to 10,385 s each on 4 vCPUs (AMD EPYC, Intel Xeon).", "r²SCAN relaxation, 127 runs (163 atoms): 127 to 1,508 s each on 16 vCPUs (AMD EPYC, Intel Xeon).", "HSE06 single point, 4 runs (163 atoms): 476 to 915 s each on 16 vCPUs (AMD EPYC, Intel Xeon)."]}